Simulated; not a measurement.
{"formula": "CsRbIn2Cl8", "space_group": "I-4", "property": "refractive index and optical absorption", "method": {"name": "r²SCAN+rVV10 by independent particles, moved to HSE06's gap, without excitons, local fields, phonons or spin–orbit coupling", "program": "dft", "known_error": "In our tests on 54 crystals with direct gaps over 1.2 eV, it missed the refractive index measured below the gap by 3% on average, while Abbe numbers were about a quarter too high, and absorption near the edge was often only half the measured."}, "notes": ["The onsets rest on HSE06's gap, which is too narrow in such halides, and leave out excitons, which lower a real edge and so take back part of that error. In our tests on five, that gap lay from 1.5 eV under the measured edge of absorption to 0.3 above it.", "The remaining notes are on the crystal's structure and ground state.", "The gap of a halide in r²SCAN+rVV10 is typically 25 to 35% too narrow, by our tests."], "values": {"refractive_index_at_long_wavelengths": 1.65, "electronic_permittivity": 2.73, "refractive_index_at_589_nm": 1.68, "refractive_index_at_589_nm_by_polarisation": {"across c": 1.68, "along c": 1.67}, "birefringence_at_long_wavelengths": 0.008, "birefringence_at_589_nm": 0.008, "abbe_number": 39, "onset_of_direct_absorption_at_1_per_μm_eV": 5.22, "onset_above_band_gap_eV": 0.03, "onset_of_direct_absorption_at_10_per_μm_eV": 5.68, "direct_absorption_at_589_nm_per_μm": 0, "efficiency_of_an_ideal_solar_cell_0.5_μm_thick_by_direct_absorption_percent": 0.0}, "structure": {"cell": {"a": 7.131, "c": 15.53}, "sites": [["Cs", "2a", 0, 0, 0], ["Rb", "2c", 0, 0.5, 0.25], ["In", "2b", 0, 0, 0.5], ["In", "2d", 0, 0.5, 0.75], ["Cl", "8g", 0.1477, 0.2327, 0.4133], ["Cl", "8g", 0.163, 0.7281, 0.8332]], "relaxed_in": "r²SCAN+rVV10", "starting_structure": "a calculated one from the Alexandria database"}, "ground_state": {"method": "r²SCAN+rVV10", "program": "dft", "energy_above_hull_meV_per_atom": 52, "magnetic_order": "none"}, "notes_on_the_results": {"notes": ["Every transition is moved up by 0.88 eV, which makes the least direct gap 5.19 eV, as in HSE06. That is also its band gap.", "The transition across r²SCAN+rVV10's least direct gap, at Γ, is allowed: its Kane energy 2|p|²/m is 1.60 eV, as a mean over polarisations (2.4 across c and 0.00 along c). That is summed over the 2 transitions within about 0.03 eV of the lowest. Another strong transition lies only 0.08 eV higher, and isn't counted.", "The polarisations' onsets lie close together: their spread, from where one reaches 1 per μm to where all do, is 0.07 eV.", "Up to 12 eV, the mean ε₂, smoothed by 0.1 eV, has peaks of 1.3 at 6.0 eV, 1.4 at 6.7 eV, 2.6 at 7.7 eV and 4.2 at 9.4 eV."]}, "run_times": {"this_property": ["HSE06 single point with band energies (12 atoms, 16 k-points, bands at 2 k-points): 13 s on 16 vCPUs (AMD EPYC).", "r²SCAN+rVV10 single point with independent-particle optics (12 atoms, 4×4×4 k-mesh, 119 bands, k·p interpolation between the k-points): 79 s on 4 vCPUs (Intel Xeon).", "r²SCAN+rVV10 single point with independent-particle optics (12 atoms, 4×4×4 k-mesh, 1 k-point for the optics, 33 empty bands): 76 s on 4 vCPUs (Intel Xeon).", "Together these used 14 vCPU-minutes."]}}